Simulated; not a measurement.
{"formula": "SrAg3O4", "space_group": "Pm-3n", "property": "plasma frequency and Fermi velocity", "method": {"name": "r²SCAN", "program": "The DFT code and BoltzTraP2 26.3.1", "known_error": "In our tests on 28 metals, its plasma frequencies missed the measured ones by 13% in the median and were mostly too high, most of all in the magnets Fe and FeSn, at 1.7 and 2.6 times the measured."}, "notes": ["BoltzTraP2 interpolated the bands from 56 irreducible k-points. The sums over the Fermi surface are at 300 K, without spin–orbit coupling. The plasma frequency is Drude's, unscreened. All electrons are taken to have one mean free path λ, which isn't calculated. Correlations that make electrons heavier are left out."], "caution": "The crystal's structure or ground state is in some doubt; see the notes after the results.", "values": {"plasma_frequency_eV": 2.93, "rms_fermi_velocity_1e5_m_per_s": 3.58, "resistivity_times_mean_free_path_1e-16_ohm_m2": 21.0}, "structure": {"cell": {"a": 6.059}, "sites": [["Ag", "6c", 0.25, 0, 0.5], ["Sr", "2a", 0, 0, 0], ["O", "8e", 0.25, 0.25, 0.25]], "relaxed_in": "r²SCAN", "starting_structure": "a calculated one, made by putting other elements into a structure from the Materials Project or the Crystallography Open Database and relaxing it with the learned potential PET-OMat"}, "ground_state": {"method": "r²SCAN", "program": "dft", "energy_above_hull_meV_per_atom": 0, "magnetic_order": "none"}, "notes_on_the_results": {"notes": ["On their own k-mesh, these sums have 0.36 states per eV and atom at the Fermi level.", "The remaining notes are on the crystal's structure and ground state.", "By the formula's charges, there are holes on its Ag or its anions, which r²SCAN may spread too far. So the real crystal may have moments or a gap, as most other salts with such holes do in our calculations."]}, "run_times": {"this_property": ["r²SCAN single point with band energies (16 atoms, 256 k-points, bands at 28 k-points): 25 s on 4 vCPUs (Intel Xeon).", "r²SCAN single point with band energies, 2 runs (16 atoms, 256 k-points): 7 s (bands at 56 k-points) and 37 s (bands at 320 k-points) on 16 vCPUs (Intel Xeon).", "BoltzTraP2, band interpolation and Boltzmann transport, 2 runs (16 atoms, 5 bands): 4 s (28 irreducible k-points) and 4 s (56 irreducible k-points) on 4 vCPUs (AMD EPYC).", "Together these used 14 vCPU-minutes."]}}